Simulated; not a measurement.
{"formula": "CsSmGeSe4", "space_group": "P2_12_12_1", "property": "effective masses", "method": {"name": "r²SCAN+rVV10 without spin–orbit coupling or phonons, as the bare bands' conductivity masses, averaged over each edge's carriers at 300 K", "program": "Our DFT code and BoltzTraP2 26.3.1", "known_error": "We have no test with 4f electrons in the core, and in our tests against HSE06 with spin–orbit coupling, r²SCAN's mean masses were 8% off for the electrons of 12 semiconductors and 13% off for the holes of nine, which were mostly too light."}, "notes": ["A carrier's mass is the harmonic mean over directions.", "The distance to the next band is the least at one k-point, among the states within 0.1 eV of the edge.", "Real 4f levels, which are left out, can lie within the gap, and then take the place of a band edge.", "Values are capped at 50 mₑ. A heavier mass is only rough, and the interpolation's noise can make it far too light.", "Coordinates of k are in the reciprocal axes of the conventional cell.", "The remaining notes are on the crystal's structure and ground state.", "Sm is calculated as trivalent, with its 4f electrons held in the core, so their moment and levels are left out. Its PAW file is pslibrary's, regenerated with an added f projector that was set by agreement with VASP.", "Sm's empty 4f level may really lie below the conduction band, and narrow the gap.", "The gap in r²SCAN+rVV10 is usually too narrow, unless a real 4f level lies inside it."], "structure": {"cell": {"a": 6.713, "b": 7.075, "c": 18.255}, "sites": [["Cs", "4a", -0.0012, 0.0085, 0.0304], ["Sm", "4a", 0.2066, 0.5165, 0.7265], ["Ge", "4a", 0.2113, 0.0186, 0.336], ["Se", "4a", 0.0541, 0.7385, 0.8568], ["Se", "4a", 0.0636, 0.5154, 0.0867], ["Se", "4a", 0.0953, 0.2574, 0.8498], ["Se", "4a", 0.1037, 0.0812, 0.2161]], "relaxed_in": "r²SCAN+rVV10", "starting_structure": "a measured one from the Crystallography Open Database"}, "values": {"electron_mass_mₑ": 1.1, "electron_masses_by_direction_mₑ": {"along b": 0.42, "along a": 2.4, "along c": "over 50"}, "electron_density_of_states_mass_mₑ": 2.6, "effective_density_of_conduction_states_at_300_K_per_cm3": 1.1e+20, "conduction_bottom_at": "zone-boundary point k = (0.5, 0, 0)", "distance_to_the_next_conduction_band_eV": 0.0, "hole_mass_mₑ": 0.77, "hole_masses_by_direction_mₑ": {"along b": 0.29, "along a": 3.1, "along c": 11}, "hole_density_of_states_mass_mₑ": 1.7, "effective_density_of_valence_states_at_300_K_per_cm3": 5.4e+19, "valence_top_at": "Γ", "distance_to_the_next_valence_band_eV": 0.0}, "ground_state": {"method": "r²SCAN+rVV10", "program": "our DFT code", "energy_above_hull_meV_per_atom": 0, "magnetic_order_without_4f_moments": "none"}, "notes_on_the_results": {"notes": ["Electrons, whose edge lies at the zone-boundary point k = (0.5, 0, 0): 0.42 mₑ along b, 2.42 along a and 100 along c, with a harmonic mean of 1.07. Their density-of-states mass, with all bands and valleys, is 2.60 mₑ. Two bands meet at the edge, to within 5 meV."]}, "run_times": {"this_property": ["Our DFT code, r²SCAN+rVV10 single point with band energies, 6 runs (28 atoms, 12 k-points): from 30 s (bands at 18 k-points) to 4.9 min (bands at 320 k-points) on 16 vCPUs (AMD EPYC), summing to 17 min.", "BoltzTraP2, band interpolation and Boltzmann transport (28 atoms, 12 bands, 519 irreducible k-points): 7 s on 4 vCPUs (AMD EPYC).", "Together these used 4.6 vCPU-hours."]}}